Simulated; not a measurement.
{"material": "perovskite SrTiO₃, as a (110) film at −1% biaxial strain", "wanted": "its permittivity, soft modes and gap, as a capacitor's dielectric", "series": ["perovskite SrTiO₃, as a (hkl) film at −1% biaxial strain: the film's plane changes", "perovskite SrTiO₃, as a (110) film under biaxial strain: the strain changes"], "method": "Plane-wave PAW DFT in VASP 6.6.1 (a patched build, r10), at 0 K and without spin, in a neutral periodic cell, Sr₄Ti₄O₁₂. It has a cutoff of 600 eV, mostly the GW potentials, a correction for Pulay stress, and 16 k-points, moved a quarter of a step off Γ. The learned potential PET-MAD searched for distortions from 34 shaken starts, in 2 orientations, and PBEsol relaxed its lowest 2 minima and went on from the lowest. Each functional relaxed the atoms and the lattice itself, and went on downhill wherever a vibration at Γ was unstable, alone or with a strain, whose stiffness was taken from the learned potential. So only distortions with this cell's period were tried. The film is a bulk cell with no surfaces, which can stretch and shear out of its plane. Its strain is counted from the stress-free cell's lattice in the same functional, made cubic at its own volume, and is positive in tension. Force constants are by central differences: along all 57 directions in PBEsol, and along the soft and polar ones (13 in r²SCAN+rVV10 and 14 in the LDA) in the others, with PBEsol's between the rest. Optical permittivities and Born charges are by perturbation theory, which VASP doesn't have for meta-GGAs. So each permittivity that is labelled r²SCAN+rVV10 has that functional's structure and forces, but PBEsol's optical part and Born charges on that structure. For fields of 1 MV/cm, the atoms are relaxed at fixed strain under the field's forces on their zero-field Born charges, with the symmetry that the field leaves. Gaps are on a finer mesh through Γ. A hybrid's is for the r²SCAN+rVV10 structure, as PBEsol's gap there plus the hybrid's change from it on a coarse mesh. The dielectric-dependent hybrid is PBE0 with its share of exact exchange set to 1 over PBEsol's mean optical permittivity there.", "definitions": "Permittivities are relative and at fixed strain, for one domain with classical ions at 0 K, and have no part from moving walls, hopping defects or carriers. a, b and c are the conventional axes of the ideal perovskite structure, as this cell deforms them. Where it shears them, values along a, b and c are along the three perpendicular directions that lie nearest to them. A mean is a third of the trace. A numerical range is for every force constant being 0.1 eV/Å² stiffer or softer, and a permittivity is given as over a value where a direction that carries a dipole is too flat to resolve. The permittivity between two fields is the change in electric displacement over the change in field, each applied to the relaxed cell. An axis's soft mode is the lowest transverse vibration that gives at least a tenth of the ions' permittivity along it, or else the one that gives most. Where several give about a tenth, a slight change in the forces can change which that is. Even with no strain, a film's plane can split equal vibrations, and so their share. A negative frequency is an imaginary one. A polar distortion is one that allows a polarisation which the ions on their ideal sites wouldn't, and may be only a dopant's off-centring. Shifts are from the nearest ideal sites, less the anions' mean shift. Their polarisation has no part from the electrons, and includes that of the atoms that move around a dopant or vacancy, which isn't ferroelectricity. Space groups hold within 0.012 Å, and coordinations are Hoppe's effective ones. A cell's framework is the bonds of the cations on Ti's sites, up to 1.3 times each one's mean length. The cell counts as its phase while it keeps most of the ideal framework's bonds, gains few others, and keeps roughly its shape, so it may be tilted, distorted, or rebuilt around a dopant.", "known_errors": ["Against measurements, where the first method is judged by marks that were set beforehand. In these checks alone, a cell with any polar distortion counts as having a 1/ε of 0, since none of the measured crystals is ferroelectric.", "1/ε of titanates and KTaO₃ at room temperature, in r²SCAN+rVV10, PBEsol and the LDA: 5 values are off by a mean 46%, 61% and 32%, or with signs −43%, −61% and −12% (mark 20%). That misses. Scored again afterwards, with each polar cell's own permittivity: 5 values are off by a mean 36%, 42% and 32%, or with signs −33%, −41% and −12%.", "1/ε of rutile, titanates and BaZrO₃ under 50 K, in r²SCAN+rVV10, PBEsol and the LDA: 6 values are off by a mean 32%, 49% and 31%, or with signs −27%, −49% and −2.7% (mark 20%). That misses.", "1/ε between undoped oxides or their axes, in r²SCAN+rVV10, PBEsol and the LDA: 20 changes are off by 23%, 24% and 26% of their mean size (mark 50%); the sign is right in 20, 20 and 20 of 20 (mark 80%). That passes. Scored again afterwards, with each polar cell's own permittivity: 20 changes are off by 24%, 26% and 26% of their mean size; the sign is right in 20, 19 and 20 of 20.", "Whether a crystal, alloy or strained film is ferroelectric when cold, in r²SCAN+rVV10, PBEsol and the LDA: it's right in 17, 15 and 17 of 19 (mark 80%). That passes.", "Anatase's soft mode under strain, with no measurement on strained rutile, in r²SCAN+rVV10, PBEsol and the LDA: 3 changes are off by 113%, 121% and 62% of their mean size (mark 50%); the sign is right in 3, 3 and 3 of 3 (mark 100%). That misses.", "SrTiO₃'s permittivity between ±1 MV/cm at room temperature, from a fit that is probably extrapolated, and which of two directions in rutile a field lowers more, in r²SCAN+rVV10, PBEsol and the LDA: 1 value is off by 39%, 54% and 17%, or with signs 39%, 54% and 17% (mark 30%); the sign is right in 1, 1 and 1 of 1 (mark 100%). That misses.", "Undoped oxides' soft modes at room temperature, in r²SCAN+rVV10, PBEsol and the LDA: 11 values are off by a mean 17%, 27% and 15%, or with signs −14%, −27% and −9% (mark 15%). That misses.", "Lattice constants from rutile to RuO₂, IrO₂ and SnO₂, in r²SCAN+rVV10, PBEsol and the LDA: 6 changes are off by 10%, 17% and 16% of their mean size (mark 20%); the sign is right in 6, 6 and 6 of 6 (mark 100%). That passes.", "Undoped oxides' lattice constants at room temperature, in r²SCAN+rVV10, PBEsol and the LDA: 12 values are off by a mean 0.2%, 0.3% and 1.2%, or with signs −0.2%, −0.3% and −1.2% (mark 0.5%). That passes.", "Undoped oxides' optical permittivity, which for the first method is PBEsol's on its structure, in r²SCAN+rVV10, PBEsol and the LDA: 7 values are off by a mean 15%, 16% and 15%, or with signs 15%, 16% and 15% (mark 10%). That misses.", "Undoped oxides' gaps, mostly optical ones, in HSE06, the dielectric-dependent hybrid, r²SCAN+rVV10, PBEsol and the LDA: 18 values are off by a mean 8%, 6%, 29%, 42% and 40%, or with signs −2.6%, 3.0%, −29%, −42% and −40% (mark 10%); 11 changes are off by 38%, 20%, 38%, 48% and 43% of their mean size (mark 50%); the sign is right in 10, 11, 10, 9 and 10 of 11 (mark 80%). That passes.", "Undoped SrTiO₃ is slightly ferroelectric here in r²SCAN+rVV10 and PBEsol, but not in the LDA, so a change that undoes this can raise its permittivity. The real crystal isn't polar even when cold, because of its ions' quantum motion, which is left out here.", "A ferroelectric cell's permittivity is that of one frozen domain. So a dopant or strain that makes it more polar can lower it here, and yet raise it at room temperature, by bringing the Curie point nearer. No such permittivity has a check against measurements.", "A finer k-mesh moved a soft mode's force constant by up to 0.1 eV/Å² in rutile, anatase and SrTiO₃, which is about 3% of a permittivity of 100, and 30% of one of 1,000. Equivalent axes can differ by as much. Four cases were repeated whole on finer meshes, which moved their gaps by under 1%.", "In the first 63 repeats in Quantum ESPRESSO, with other potentials, PBEsol's 1/ε differed by a median 3%. Soft crystals differed more: KTaO₃'s permittivity was about 330 here and 2,500 there, and BaO's 109 and 75.", "The learned potential slightly favours polar forms. Of the first 135 cells that were searched again from another seed, two ended lower, by 1 and 4 meV per formula unit. "], "doubts": ["Some of these results are doubtful; see the notes after them."], "static_permittivity_normal_to_the_film": {"r²SCAN+rVV10": 1030, "PBEsol": 341, "LDA": 403}, "static_permittivity_along_a_b_c": {"r²SCAN+rVV10": [950, 950, 271], "PBEsol": [1030, 740, 437], "LDA": [476, 462, 195]}, "mean_static_permittivity": {"r²SCAN+rVV10": 730, "PBEsol": 740, "LDA": 377}, "principal_static_permittivities": {"r²SCAN+rVV10": [271, 870, 1030], "PBEsol": [322, 437, 1450], "LDA": [195, 402, 540]}, "optical_permittivity_along_a_b_c": {"PBEsol on the r²SCAN+rVV10 structure": [6.31, 6.31, 6.32], "PBEsol": [6.26, 6.24, 6.29], "LDA": [6.36, 6.36, 6.33]}, "normal to the film": {"static_permittivity's_numerical_range": {"r²SCAN+rVV10": [760, 1620], "PBEsol": [299, 399], "LDA": [354, 467]}, "permittivity_between_fields_of_±1_MV_per_cm": {"r²SCAN+rVV10": 253, "PBEsol": 270, "LDA": 201}, "polarisation_gained_in_each_field_uC_per_cm2": {"r²SCAN+rVV10": [28.5, 16.1], "PBEsol": [35.83, 11.86], "LDA": [17.68, 17.68]}, "energy_stored_in_each_field_J_per_cm3": {"r²SCAN+rVV10": [5.85, 5.55], "PBEsol": [4.86, 4.71], "LDA": [6.66, 6.66]}}, "soft_mode_along_a_b_c_per_cm": {"r²SCAN+rVV10": [43, 43, 99], "PBEsol": [25, 25, 77], "LDA": [69, 69, 114]}, "its_share_of_the_ions'_permittivity": {"r²SCAN+rVV10": [0.22, 0.22, 0.98], "PBEsol": [0.65, 0.63, 0.98], "LDA": [0.61, 0.53, 0.95]}, "the_cell's_lowest_and_highest_optical_vibration_per_cm": {"PBEsol": [25, 831]}, "gap_eV": {"r²SCAN+rVV10": 2.37, "PBEsol": 2.03, "LDA": 2.0, "HSE06": 3.48, "dielectric-dependent hybrid": 3.39}, "dielectric-dependent_hybrid's_share_of_exact_exchange": 0.158, "space_group": {"r²SCAN+rVV10": "Imm2, with a polar distortion", "PBEsol": "Cm, with a polar distortion", "LDA": "C2/m"}, "a_b_c_A": {"r²SCAN+rVV10": [3.891, 3.892, 3.858], "PBEsol": [3.888, 3.888, 3.854], "LDA": [3.853, 3.851, 3.815]}, "angles_deg": {"r²SCAN+rVV10": [90.0, 90.0, 89.0], "PBEsol": [90.0, 90.0, 89.0], "LDA": [90.0, 90.0, 88.9]}, "volume_per_formula_unit_A3": {"r²SCAN+rVV10": 58.42, "PBEsol": 58.24, "LDA": 56.59}, "mean_polar_shift_of_Ti_along_a_b_c_A": {"r²SCAN+rVV10": [-0.018, -0.018, 0.0], "PBEsol": [-0.032, -0.039, 0.0], "LDA": [0.0, 0.0, 0.0]}, "polarisation_of_the_ions'_shifts_by_formal_charges_uC_per_cm2": {"r²SCAN+rVV10": 3.7, "PBEsol": 7.3, "LDA": 0.0}, "mean_angle_at_the_anions_that_join_octahedra_deg": {"r²SCAN+rVV10": 172.0, "PBEsol": 170.2, "LDA": 169.3}, "as_a_film": {"normal_along_a_b_c": [0.71, 0.71, 0.0], "mean_stress_in_the_plane_GPa": {"r²SCAN+rVV10": -3.5, "PBEsol": -2.9, "LDA": -3.3}, "energy_over_the_stress-free_cell_meV_per_formula_unit": {"r²SCAN+rVV10": 11.4, "PBEsol": 9.4, "LDA": 10.9}}, "what_explains_them_in_r²SCAN+rVV10": {"by_element": {"Sr": {"mean_bond_A": 2.724, "shortest_bond_A": 2.588, "coordination": 11.5, "largest_shift_A": 0.02, "mean_PBEsol_born_charge_along_a_b_c_e": [2.55, 2.55, 2.52]}, "Ti": {"mean_bond_A": 1.944, "shortest_bond_A": 1.931, "coordination": 6.0, "largest_shift_A": 0.03, "mean_PBEsol_born_charge_along_a_b_c_e": [7.23, 7.23, 7.33]}, "O": {"largest_shift_A": 0.17, "mean_PBEsol_born_charge_along_a_b_c_e": [-3.26, -3.26, -3.28]}}, "framework's_bonds": {"ideal": 24, "lost": 0, "new": 0}, "valence_edge": {"over_the_mean_potential_at_the_oxygen_cores_eV": 122.17, "elements'_shares": {"O": 0.98}}, "conduction_edge": {"over_the_mean_potential_at_the_oxygen_cores_eV": 124.54, "elements'_shares": {"Ti": 0.93}}}, "changes": {"from": "perovskite SrTiO₃, as a (110) film at 0% biaxial strain", "1000 over the static permittivity normal to the film": {"r²SCAN+rVV10": -1.1, "PBEsol": -1.5, "LDA": 1.4, "methods_agree_on_the_sign": "no", "note": "In r²SCAN+rVV10 this change is only an estimate, since a direction in the cell that it's compared with is too flat to resolve. With a force constant of 0.02 eV/Å² there, 1000 over that cell's permittivity is 2.1, but it could be from 0 to 2.9."}, "1000 over the mean static permittivity": {"r²SCAN+rVV10": -0.2, "PBEsol": -1.9, "LDA": 2.4, "methods_agree_on_the_sign": "no", "note": "In r²SCAN+rVV10 this change is only an estimate, since a direction in the cell that it's compared with is too flat to resolve. With a force constant of 0.02 eV/Å² there, 1000 over that cell's permittivity is 1.6, but it could be from 0 to 2.5."}, "the permittivity between fields of ±1 MV/cm normal to the film": {"r²SCAN+rVV10": -27.0, "PBEsol": -40.0, "LDA": -36.0, "methods_agree_on_the_sign": "yes"}, "the gap, in eV": {"r²SCAN+rVV10": -0.02, "PBEsol": -0.08, "LDA": 0.03, "HSE06": -0.03, "dielectric-dependent hybrid": -0.04, "methods_agree_on_the_sign": "no"}}, "r²SCAN+rVV10_structure": {"cell_A": [[3.891, 0.033, -3.858], [3.891, 0.033, 3.858], [-0.065, -7.783, 0.0]], "fractional_positions": {"Sr": "0.9991 0.9991 0.5009; 0.9995 0.9995 0.0005; 0.4995 0.4995 0.5005; 0.4991 0.4991 0.0009", "Ti": "0.9982 0.4987 0.7515; 0.9987 0.4982 0.2515; 0.4987 0.9982 0.7515; 0.4982 0.9987 0.2515", "O": "0.0158 0.4858 0.4993; 0.9858 0.5158 0.9993; 0.2354 0.2354 0.7642; 0.4858 0.0158 0.4993; 0.2661 0.2661 0.2343; 0.5158 0.9858 0.9993; 0.2661 0.7354 0.7492; 0.2354 0.7661 0.2492; 0.7354 0.2661 0.7492; 0.7661 0.7661 0.7343; 0.7661 0.2354 0.2492; 0.7354 0.7354 0.2642"}}, "notes_on_the_results": {"doubts": ["In r²SCAN+rVV10 a vibration that carries a dipole is so soft that the static permittivity normal to the film is uncertain by more than 20%.", "The functionals differ more than twofold on the static permittivity normal to the film.", "The cell has a polar distortion in r²SCAN+rVV10 and PBEsol but not in the LDA, so their static permittivities lie on opposite sides of a polar instability.", "In r²SCAN+rVV10 and PBEsol a field of 1 MV/cm seems to switch the cell to another polarisation or form, which may even lie slightly lower, so the permittivity between the fields includes that jump, and may not be reversible.", "In r²SCAN+rVV10 and PBEsol the cell is polar, so its permittivity may be a frozen ferroelectric's, and far from that at room temperature.", "In PBEsol a vibration is so flat that the space group, and the directions of any tilts or polarisation, aren't settled."]}, "run_times": ["a search with the learned potential PET-MAD, 2 runs (20 atoms): 88 to 157 s each on 16 vCPUs (AMD EPYC).", "PBEsol relaxation in VASP, 5 runs (20 atoms): 125 to 722 s each on 16 vCPUs (AMD EPYC).", "PBEsol forces on displaced atoms in VASP, 5 runs (20 atoms): 693 to 1,289 s each on 16 vCPUs (AMD EPYC).", "r²SCAN+rVV10 relaxation in VASP, 3 runs (20 atoms): 293 to 1,237 s each on 16 vCPUs (AMD EPYC, Intel Xeon).", "PBEsol permittivity and Born charges by perturbation theory in VASP, 3 runs (20 atoms): 511 to 1,308 s each on 16 vCPUs (AMD EPYC).", "r²SCAN+rVV10 forces on displaced atoms in VASP, 6 runs (20 atoms): 479 to 840 s each on 16 vCPUs (AMD EPYC).", "r²SCAN+rVV10 relaxation under constant forces in VASP, 4 runs (20 atoms): 430 to 1,352 s each on 16 vCPUs (AMD EPYC, Intel Xeon).", "r²SCAN+rVV10 levels on a fine mesh in VASP (20 atoms): 234 s on 16 vCPUs (Intel Xeon).", "PBEsol relaxation under constant forces in VASP, 2 runs (20 atoms): 394 to 455 s each on 16 vCPUs (AMD EPYC, Intel Xeon).", "PBEsol levels on a fine mesh in VASP, 3 runs (20 atoms): 154 to 202 s each on 16 vCPUs (AMD EPYC).", "LDA relaxation in VASP, 2 runs (20 atoms): 364 to 856 s each on 16 vCPUs (AMD EPYC).", "LDA forces on displaced atoms in VASP, 3 runs (20 atoms): 135 to 539 s each on 16 vCPUs (AMD EPYC).", "LDA permittivity and Born charges by perturbation theory in VASP (20 atoms): 591 s on 16 vCPUs (AMD EPYC).", "LDA relaxation under constant forces in VASP (20 atoms): 369 s on 16 vCPUs (AMD EPYC).", "LDA levels on a fine mesh in VASP (20 atoms): 190 s on 16 vCPUs (AMD EPYC).", "HSE06 single point in VASP, 2 runs (20 atoms): 371 to 441 s each on 32 vCPUs (AMD EPYC).", "dielectric-dependent hybrid single point in VASP (20 atoms): 376 s on 32 vCPUs (AMD EPYC)."]}